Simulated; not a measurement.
{"formula": "Mn3N2", "space_group": "I4/mmm", "property": "thermal expansion", "method": {"name": "the quasi-harmonic approximation to first order (Grüneisen's relation), by finite displacements in r²SCAN", "program": "The DFT code for the forces and stresses, with our own scripts for the phonons and their sums", "known_error": "In our test of r²SCAN on 24 metals, mostly elements, the mean coefficient near 300 K was typically 10% from the measured one, and nine in ten were within 27%, while along an axis r²SCAN and PBEsol differed by up to 7 × 10⁻⁶/K in seven metals, and by 17 in a layered one."}, "notes": ["The phonons are frozen waves at 9 special wavevectors, in supercells of up to 40 atoms, with the crystal pulled and pushed by up to 0.8%.", "The modes and the stiffness are kept as at 0 K, so above 300 K a real crystal's coefficient usually rises further than these do.", "The full quasi-harmonic approximation, which lets the crystal soften as it swells, is no surer than the first order. Here the full approximation takes each frequency as a straight line in the strain. In our test on seven cubic crystals, a fifth to a third of its rise over the first-order value came from that simplification.", "The middle third of the modes may mix unlike ones, so its mean frequency may be that of none of them.", "The listed modes are at the volume of 0 K, and their Grüneisen parameters are for pressure from all sides. A single mode's is less sure than a group's, above all at a low frequency.", "In a metal the axes are much less sure than their mean.", "Left out are defects, melting and other changes of phase, and any anharmonicity beyond the modes' shift with strain.", "The spins are held in their order of 0 K at every temperature, so the change of volume as that order is lost, as in Invar, is left out too, as is their heat capacity.", "Heat's excitation of an ion's low-lying d or f levels isn't calculated, so where such levels are unequally filled the axes can be far off.", "In our test of r²SCAN on magnetic metals, the mean coefficient was 1% too high for Fe, 18% too high for Co, 19% too low for Ni (against values from memory), and 2.4 times the measured one for Cr, which is near its Néel point.", "A mean coefficient is over the directions, and at one temperature unless a range is named. The bulk moduli are Reuss's bound. Those at 0 and 300 K are the static lattice's at those temperatures' volumes, so they have only the softening that comes from swelling. The modes are grouped by frequency, and their Grüneisen parameters are weighted by heat capacity. Those, the thermal pressures and any compliances are at the volume of 0 K with zero-point motion, and the mean coefficient is the thermal pressure over three times the modulus there.", "Wavevectors q are in the reciprocal axes of the conventional cell.", "The remaining notes are on the crystal's structure and ground state.", "r²SCAN can give a metal moments that are too large, or that the real one lacks, and can choose the wrong order.", "r²SCAN's large moments on Mn made several metals' volumes over 5% too large in our tests."], "caution": "Some of these results are doubtful; see the notes after them.", "structure": {"cell": {"a": 2.962, "c": 12.055}, "sites": [["Mn", "2a", 0, 0, 0], ["Mn", "4e", 0, 0, 0.3335], ["N", "4e", 0, 0, 0.1603]], "relaxed_in": "r²SCAN", "starting_structure": "a calculated one from the Materials Project"}, "values": {"mean_linear_expansion_at_300_K_1e-6_per_K": 10.0, "expansion_by_axis_at_300_K_1e-6_per_K": {"a": 13.6, "b": 13.6, "c": 2.8}, "thermal_pressure_by_axis_at_300_K_MPa_per_K": {"a": 4.5, "b": 4.5, "c": 2.5}, "compliances_at_0_K_per_TPa": {"S11 + S12": 3.33, "S13": -0.51, "S33": 3.0}, "mean_linear_expansion_by_temperature_1e-6_per_K": {"100 K": 3.5, "200 K": 8.0, "300 K": 10.0, "400 K": 10.9, "500 K": 11.4, "700 K": 11.7, "1000 K": 11.8, "1300 K": null}, "mean_linear_expansion_from_300_to_1000_K_1e-6_per_K": 11.4, "fully_quasi_harmonic_expansion_at_300_K_1e-6_per_K": 10.5, "electrons_part_of_expansion_1e-6_per_K": -0.2, "mean_gruneisen_parameter_at_300_K": 1.23, "mean_frequency_by_third_of_the_modes_cm-1": {"lowest": 153, "middle": 271, "highest": 500}, "gruneisen_parameter_by_third_of_the_modes": {"lowest": 0.8, "middle": 1.6, "highest": 1.6}, "part_of_mean_expansion_by_third_of_the_modes_1e-6_per_K": {"lowest": 2.5, "middle": 4.4, "highest": 3.3}, "thermal_pressure_at_300_K_MPa_per_K": 3.9, "zero_point_swelling_percent_of_volume": 0.91, "volume_at_300_K_Å3_per_atom": 10.73, "density_at_300_K_g_per_cm3": 5.97, "static_bulk_modulus_GPa": 135, "bulk_modulus_at_0_K_GPa": 131, "bulk_modulus_at_300_K_GPa": 129, "heat_capacity_at_constant_pressure_at_300_K_J_per_K_mol_atoms": 20.8, "specific_heat_at_300_K_J_per_g_K": 0.54, "electrons_part_of_heat_capacity_J_per_K_mol_atoms": 0.2, "calculated_wavevectors": [{"at": "q = (0, 0, 1/2)", "percent_of_zone": 6.2, "modes_as_cm-1_and_gruneisen_parameter": [[46, 0.6], [46, 0.6], [101, 1.0], [129, 0.5], [129, 0.5], [178, 0.67], [178, 0.67], [203, 0.43], [263, 0.94], [423, 2.57], [423, 2.57], [450, 2.45], [450, 2.45], [597, 0.74], [632, 0.76]]}, {"at": "q = (1/4, 0, 1/4)", "percent_of_zone": 12.5, "modes_as_cm-1_and_gruneisen_parameter": [[96, 2.5], [101, 0.3], [128, 0.2], [153, 1.5], [182, 0.63], [189, 1.42], [226, 0.71], [235, 0.73], [285, 0.72], [385, 2.48], [395, 2.46], [430, 1.69], [436, 1.73], [592, 0.8], [617, 0.77]]}, {"at": "q = (1/4, 0, 3/4)", "percent_of_zone": 12.5, "modes_as_cm-1_and_gruneisen_parameter": [[111, 1.6], [113, -0.2], [137, 2.1], [164, 0.8], [181, 0.87], [193, 1.41], [215, 0.58], [246, 0.79], [265, 0.7], [377, 2.5], [402, 2.41], [423, 1.65], [439, 1.77], [589, 0.76], [615, 0.8]]}, {"at": "q = (1/2, 0, 0)", "percent_of_zone": 12.5, "modes_as_cm-1_and_gruneisen_parameter": [[127, 0.8], [150, 0.6], [171, 0.56], [192, 2.64], [194, 2.54], [201, 0.97], [225, 1.62], [313, 1.44], [322, 1.72], [330, 4.01], [333, 3.49], [335, 2.75], [358, 2.3], [593, 0.77], [595, 0.82]]}, {"at": "q = (1/4, 1/4, 1/2)", "percent_of_zone": 12.5, "modes_as_cm-1_and_gruneisen_parameter": [[119, 0.0], [127, 0.1], [156, 0.7], [182, 0.94], [188, 0.77], [230, 1.47], [231, 0.94], [257, 1.84], [278, 1.18], [354, 3.34], [370, 2.64], [441, 1.95], [468, 1.85], [588, 0.8], [608, 0.8]]}, {"at": "q = (1/4, 1/4, 0)", "percent_of_zone": 6.2, "modes_as_cm-1_and_gruneisen_parameter": [[122, 0.2], [126, 0.0], [126, 0.6], [184, 0.92], [189, 0.82], [230, 0.99], [235, 1.48], [255, 2.18], [286, 1.14], [354, 3.51], [368, 3.11], [446, 1.95], [465, 1.87], [591, 0.8], [609, 0.8]]}, {"at": "q = (1/4, 1/4, 1)", "percent_of_zone": 6.2, "modes_as_cm-1_and_gruneisen_parameter": [[120, 0.0], [130, 0.1], [178, 0.89], [180, 1.01], [186, 0.82], [219, 1.55], [231, 0.97], [260, 1.38], [271, 1.55], [352, 3.8], [370, 2.88], [436, 2.02], [469, 1.85], [586, 0.84], [608, 0.79]]}, {"at": "q = (1/2, 1/4, 1/4)", "percent_of_zone": 25.0, "modes_as_cm-1_and_gruneisen_parameter": [[136, 0.1], [154, 0.5], [176, 0.58], [193, 0.93], [221, 1.48], [223, 1.44], [245, 1.19], [290, 1.1], [298, 1.07], [419, 1.96], [425, 1.98], [447, 1.6], [454, 1.51], [594, 0.83], [596, 0.81]]}, {"at": "q = (1/2, 1/2, 1/2)", "percent_of_zone": 6.2, "modes_as_cm-1_and_gruneisen_parameter": [[165, 0.2], [175, 1.1], [175, 1.1], [186, 0.35], [232, 1.07], [232, 1.07], [266, 1.08], [273, 1.04], [273, 1.04], [471, 1.79], [471, 1.79], [498, 1.67], [498, 1.67], [591, 0.81], [599, 0.81]]}]}, "measured": ["Measured: heat capacity 29.1 cal/(mol K), or 24.35 J/(K·mol of atoms) (293 K).", "Measured: heat capacity 29.1 cal/(mol K) (293 K)."], "ground_state": {"method": "r²SCAN", "program": "dft", "energy_above_hull_meV_per_atom": 0, "magnetic_order": "antiferromagnetic"}, "notes_on_the_results": {"notes": ["As a check, a set that samples the zone more coarsely (4 special wavevectors, in supercells of up to 30 atoms) gives a mean coefficient of 9.5 × 10⁻⁶/K and a mean Grüneisen parameter of 1.16, both at 300 K. Along an axis the two sets' coefficients differ by up to 1.4 × 10⁻⁶/K. Both sets were chosen by the learned potential PET-OMat, which gives 16.6 × 10⁻⁶/K for the mean coefficient at 300 K, on a structure that the potential relaxed and DFT didn't.", "By 1300 K its length along an axis has changed by over 1.7%, beyond which this first-order theory isn't trusted. At face value, and if the crystal stays solid, its mean coefficient is 11.6 × 10⁻⁶/K at 1300 K, which isn't counted as a result.", "In the coarser set of wavevectors, the Grüneisen parameters of the groups of modes differ by up to 0.20, and their mean frequencies by up to 2%.", "Modes with a negative Grüneisen parameter cancel under 1% of what the rest adds to the mean coefficient. In the coarser set that share is 0%.", "In DFT the crystal has no imaginary mode at the wavevectors that were calculated for these numbers, near the volume that zero-point motion gives it. The electrons are smeared by 0.25 eV, which can hide an instability that comes from states near the Fermi level. The crystal is stable throughout the zone in the learned potential PET-OMat, on a structure that the potential relaxed and DFT didn't.", "A separate calculation of its harmonic spectrum, by frozen waves, found no imaginary mode at its own wavevectors."]}, "run_times": {"this_property": ["The learned potential PET-OMat, relaxation, and quasi-harmonic phonons in supercells (5-atom unit cell): 59 s on 4 vCPUs (AMD EPYC).", "r²SCAN single point, 12 runs (10 atoms, 864 k-points, spin-polarised): 35 to 44 s each on 4 vCPUs (Intel Xeon), summing to 7.9 min.", "r²SCAN single point, 218 runs (spin-polarised): from 11 s (10 atoms, 864 k-points) to 3.5 min (30 atoms, 100 k-points) on 16 vCPUs (Intel Xeon), summing to 5.1 h.", "Together these used 82 vCPU-hours."]}}